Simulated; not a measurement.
{"formula": "SrMgTe2", "space_group": "R-3m", "property": "relaxed structure and formation energy", "method": {"name": "r²SCAN+rVV10", "program": "dft"}, "notes": ["A learned potential took the relaxation's first steps, and DFT finished it. No distortion of lower symmetry was looked for, except any that an order of spins or orbitals brings, so the crystal may be unstable against one.", "The values with spin–orbit coupling rest on a further run, with no atom moved. All the others leave it out.", "The hull is built from a list of measured and predicted phases of these elements, in the same method. Most of those were relaxed by a learned potential and then loosely by DFT, which in a few left the potential's cell as it was.", "The formation energy is relative to fcc Sr (ferromagnetic in r²SCAN+rVV10, unlike the real metal; the moments lower that metal by about 8 meV per Sr atom), hcp Mg and trigonal Te.", "Our list of phases has no other structure of this formula, so none was compared.", "The gap in r²SCAN+rVV10 is typically 20 to 30% too narrow, by our tests.", "With spin–orbit coupling a gap in r²SCAN+rVV10 is usually too narrow, so it needn't be nearer the real one than the gap without."], "values": {"formation_energy_eV_per_atom": -1.478, "energy_above_hull_meV_per_atom": 57, "cohesive_energy_eV_per_atom": 3.67, "band_gap_eV": 2.16, "gap_is_direct": false, "least_direct_gap_eV": 2.77, "density_g_per_cm3": 4.88, "volume_Å3_per_atom": 31.25, "magnetic_order": "none", "formation_energy_with_spin_orbit_eV_per_atom": -1.47, "band_gap_with_spin_orbit_eV": 1.94, "least_direct_gap_with_spin_orbit_eV": 2.56, "dimensions_of_bonding": 3, "is_polar": false, "nearest_neighbours_Å": {"Mg–Te": 3.02, "Sr–Te": 3.29}, "neighbours": {"Sr": "6 Te at 3.29 Å [SrTe₆ octahedron, angles 85 to 95°]", "Mg": "6 Te at 3.02 Å [MgTe₆ octahedron, angles 85 to 95°]", "Te": "3 Mg at 3.02 Å and 3 Sr at 3.29 Å"}, "lowest_mixture_of_other_formulas": [{"formula": "MgTe", "space_group": "P6_3mc", "share_of_atoms": 0.5, "formation_energy_eV_per_atom": -1.029, "structure_is_from": "the Materials Project"}, {"formula": "SrTe", "space_group": "Fm-3m", "share_of_atoms": 0.5, "formation_energy_eV_per_atom": -2.04, "structure_is_from": "the Materials Project"}], "energy_above_that_mixture_meV_per_atom": 57}, "structure": {"cell": {"a": 4.443, "c": 21.936}, "sites": [["Sr", "3a", 0, 0, 0], ["Mg", "3b", 0, 0, 0.5], ["Te", "6c", 0, 0, 0.2395]], "relaxed_in": "r²SCAN+rVV10", "before_relaxation": {"source": "a calculated one from the Alexandria database", "space_group": "R-3m", "cell": {"a": 4.487, "c": 22.074}, "sites": [["Sr", "3a", 0, 0, 0], ["Mg", "3b", 0, 0, 0.5], ["Te", "6c", 0, 0, 0.2393]]}}, "notes_on_the_results": {"notes": ["Through its 6 Te, Sr shares edges with 6 Sr and 6 Mg, and corners with 6 Mg. Through its 6 Te, Mg shares edges with 6 Sr and 6 Mg, and corners with 6 Sr.", "No moments survive from a start with parallel spins.", "The band gap is indirect, from Γ to the zone-boundary point k = (0, 0.5, 1). The least direct gap lies at Γ. Here k is in the reciprocal axes of the conventional cell."], "on_the_method": {"known_error": "On compounds with a large volume per atom in our tests, it missed measured formation enthalpies by 0.06 eV per atom and volumes by 1.7% on average. Its competing phases and elements may have used any of our builds. Put on one zero, their energies agreed within 0.13 meV per atom in nine of ten, but about one magnetic run in fifty ended in another state."}}, "run_times": {"relaxation_and_ground_state": ["The learned potential PET-MAD, first guess at the structure, which DFT may not use (4 atoms): 14 s on 4 vCPUs (AMD EPYC).", "r²SCAN+rVV10 single point, 3 runs (4 atoms): from 5 s (108 k-points, spin-polarised) to 6 s (338 k-points) on 4 vCPUs (AMD EPYC), summing to 16 s.", "r²SCAN+rVV10 relaxation (4 atoms, 108 k-points, 4 steps): 8 s on 4 vCPUs (AMD EPYC).", "r²SCAN+rVV10 single point with band energies, 2 runs (4 atoms, 108 k-points): 4 s (bands at 8 k-points) and 6 s (bands at 69 k-points) on 4 vCPUs (AMD EPYC).", "r²SCAN+rVV10+SOC single point with band energies (4 atoms, 49 k-points, bands at 10 k-points): 7 s on 4 vCPUs (AMD EPYC).", "r²SCAN+rVV10+SOC single point with band energies (4 atoms, 49 k-points, with a search for the band edges over many further k-points): 5 s on 16 vCPUs (AMD EPYC).", "Together these used 5.0 vCPU-minutes."]}}